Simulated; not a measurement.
{"formula": "La3PtSb", "space_group": "Pnma", "property": "Mössbauer parameters", "of": {"nucleus": "121Sb"}, "method": {"name": "r²SCAN+rVV10", "program": "dft", "known_error": "In our tests its isomer shifts missed 16 measured ones by 0.5 mm/s on average, and its quadrupole couplings missed 83 measured ones of various elements, three of them Sb's, by 10% in the median."}, "notes": ["The parameters are for atoms at rest. Velocities are for the γ ray of 37.13 keV. The coupling is eQVzz, for the ground level's tabulated quadrupole moment Q of −543 mb (Stone, IAEA, INDC(NDS)-0833, 2021).", "The isomer shift is against InSb, from the density at the nucleus by a straight line that is fitted to the measured shifts of 16 sites. In our tests that line put InSb itself at +0.47 mm/s, and not at zero. How well it ranks similar crystals hasn't been tested.", "Spin–orbit coupling is left out, which can move the gradients at and beside Pt and Sb. In our tests it moved some heavy elements' by next to nothing, and Bi's in Bi₂Se₃ by over half."], "values": {"sites": {"Sb": {"isomer_shift_mm_per_s": 1.23, "quadrupole_coupling_mm_per_s": -1.99, "Vzz_1e21_V_per_m2": 4.53, "asymmetry": 0.4, "Vzz_axis": "at 88° to its shortest bond (to La)"}}}, "structure": {"cell": {"a": 8.239, "b": 4.48, "c": 17.008}, "sites": [["La", "4c", 0.0164, 0.25, 0.0976], ["La", "4c", 0.1543, 0.25, 0.709], ["La", "4c", 0.3577, 0.25, 0.945], ["Pt", "4c", 0.2648, 0.25, 0.541], ["Sb", "4c", 0.1389, 0.25, 0.2982]], "relaxed_in": "r²SCAN+rVV10", "starting_structure": "a calculated one from the Alexandria database"}, "ground_state": {"method": "r²SCAN+rVV10", "program": "dft", "energy_above_hull_meV_per_atom": 40, "magnetic_order": "none"}, "notes_on_the_results": {"notes": ["By Löwdin's projections, Sb's valence shell holds 1.52 s and 3.83 p electrons, of which the p orbital along the axis of Vzz holds 1.28 electrons, and the two across it 1.28 each on average. These counts move charge from anions to cations, so they compare only between sites with like neighbours, and to about 0.03 electron. In our tests an imbalance of under 0.2 electron followed the gradient poorly. In a few test crystals an s electron was worth about −19 mm/s of shift, and a p electron +1."]}, "run_times": {"this_property": ["r²SCAN+rVV10 single point with electric field gradients, 2 runs (20 atoms): 46 s (144 k-points) and 75 s (324 k-points) on 16 vCPUs (Intel Xeon).", "r²SCAN+rVV10 single point (20 atoms, 144 k-points): 70 s on 16 vCPUs (Intel Xeon).", "Together these used 51 vCPU-minutes."]}}